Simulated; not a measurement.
{"formula": "C5H5Cl2CuNO", "space_group": "P2_1/c", "property": "relaxed structure and formation energy", "method": {"name": "r²SCAN+rVV10", "program": "dft", "known_error": "On molecular and organic crystals with hydrogen in our tests, none with a Hubbard U, it put 14 formation energies 0.1 eV per atom below their measured enthalpies, and made volumes 5% too small, on average. Its competing phases and elements may have used any of our builds. Put on one zero, their energies agreed within 0.13 meV per atom in nine of ten, but about one magnetic run in fifty ended in another state."}, "notes": ["The hull is built from a list of measured and predicted phases of these elements, in the same method. Most of those were relaxed by a learned potential and then loosely by DFT, which in a few left the potential's cell as it was.", "In our tests the cohesive energies of 22 transition metals missed by 0.4 eV per atom on average, and a compound carries its elements' errors in proportion.", "The formation energy leaves out zero-point energy, which matters with so much hydrogen.", "An organic compound can lie far above the hull and still keep, since its bonds change only over high barriers.", "The groups are judged by their atoms' distances, and leave out bonds to metals.", "A label such as H1 counts that element's sites, in the structure's order.", "The formation energy is relative to N₂ molecules, H₂ molecules, fcc Cu, graphite, O₂ molecules and Cl₂ molecules.", "Our list of phases has no other structure of this formula, so none was compared.", "r²SCAN binds monovalent Cu in oxides too weakly against divalent Cu and the metal, by about 0.1 eV for each Cu atom in our test against measurement. So it makes Cu₂O unstable against CuO and Cu, though the real one is stable. r²SCAN binds monovalent Cu in halides too weakly against divalent Cu and the metal, by 0.3 to 0.5 eV for each Cu atom in our tests against measurement. So it makes the real CuCl, CuBr and CuI unstable, and halides with less Cu too stable.", "Its gap is called direct or indirect in the zone of the magnetic cell, which is twice as large as the crystal's primitive cell and folds its bands.", "Without a U, the gap in r²SCAN+rVV10 of a compound with moments on an open d shell can be several times too narrow.", "r²SCAN+rVV10 can choose the wrong magnetic order, or give one to a crystal that really has none."], "values": {"formation_energy_eV_per_atom": -0.21, "energy_above_hull_meV_per_atom": 332, "cohesive_energy_eV_per_atom": 4.52, "band_gap_eV": 1.31, "gap_is_direct": true, "least_direct_gap_eV": 1.31, "density_g_per_cm3": 2.11, "volume_Å3_per_atom": 12.04, "magnetic_order": "antiferromagnetic", "kind_of_order_is_decided_in_this_method": true, "net_moment_μB_per_formula_unit": 0.0, "covalent_groups_of_non_metals_per_formula_unit": {"C5H5NO": 1}, "dimensions_of_bonding": 1, "is_polar": false, "nearest_neighbours_Å": {"H–C": 1.08, "N–C": 1.34, "N–O": 1.34, "Cu–O": 1.97, "Cu–Cl": 2.22}, "neighbours": {"N": "2 C at 1.34 and 1.35 Å and 1 O at 1.34 Å", "H1, H2, H3, H4 and H5": "1 C at 1.08 Å", "Cu": "2 O at 1.97 and 2.06 Å and 3 Cl (1 at 2.22, 1 at 2.23 and 1 at 2.65 Å)", "C1, C3 and C5": "1 H at 1.08 Å and 2 C at 1.38 to 1.39 Å (C–C–C 119 to 120°)", "C2 and C4": "1 H at 1.08 Å, 1 N at 1.34 to 1.35 Å and 1 C at 1.38 Å (N–C–C 119°)", "O": "1 N at 1.34 Å and 2 Cu at 1.97 and 2.06 Å", "Cl1": "1 Cu at 2.22 Å", "Cl2": "2 Cu at 2.23 and 2.65 Å (94° apart)"}, "shortest_distances_of_other_pairs_Å": {"N–Cu": 2.92, "Cu–Cu": 3.25}, "lowest_mixture_of_other_formulas": [{"formula": "NH4Cl", "space_group": "P-43m", "share_of_atoms": 0.4, "formation_energy_eV_per_atom": -0.706, "structure_is_from": "the Materials Project"}, {"formula": "C", "share_of_atoms": 0.317}, {"formula": "Cu3Cl4", "space_group": "I-42m", "share_of_atoms": 0.117, "formation_energy_eV_per_atom": -0.725, "structure_is_from": "OQMD"}, {"formula": "H2O", "space_group": "R-3", "share_of_atoms": 0.1, "formation_energy_eV_per_atom": -1.067, "structure_is_from": "the Materials Project"}, {"formula": "CO2", "space_group": "Pa-3", "share_of_atoms": 0.05, "formation_energy_eV_per_atom": -1.384, "structure_is_from": "the Materials Project"}, {"formula": "Cu", "share_of_atoms": 0.017}], "energy_above_that_mixture_meV_per_atom": 332}, "structure": {"cell": {"a": 5.843, "b": 13.492, "c": 9.562, "beta": 106.51}, "sites": [["N", "4e", 0.0755, 0.1808, 0.4633], ["H", "4e", 0.0836, 0.5899, 0.4818], ["H", "4e", 0.1534, 0.7339, 0.9245], ["H", "4e", 0.208, 0.0543, 0.8731], ["H", "4e", 0.2926, 0.13, 0.3427], ["H", "4e", 0.3989, 0.1979, 0.7843], ["Cu", "4e", 0.2758, 0.5211, 0.0907], ["C", "4e", 0.0085, 0.1484, 0.9788], ["C", "4e", 0.0348, 0.7554, 0.9879], ["C", "4e", 0.1675, 0.1296, 0.8979], ["C", "4e", 0.2232, 0.1958, 0.3805], ["C", "4e", 0.2751, 0.2087, 0.8485], ["O", "4e", 0.0323, 0.0873, 0.4967], ["Cl", "4e", 0.3701, 0.618, 0.2862], ["Cl", "4e", 0.3978, 0.5729, 0.8541]], "relaxed_in": "r²SCAN+rVV10", "before_relaxation": {"source": "a measured one from the Crystallography Open Database", "space_group": "P2_1/c", "cell": {"a": 5.793, "b": 13.509, "c": 9.98, "beta": 105.05}, "sites": [["N", "4e", 0.0775, 0.179, 0.4612], ["H", "4e", 0.0569, 0.6035, 0.4738], ["H", "4e", 0.1288, 0.7339, 0.929], ["H", "4e", 0.2054, 0.0676, 0.894], ["H", "4e", 0.2873, 0.1445, 0.3423], ["H", "4e", 0.3771, 0.1947, 0.8012], ["Cu", "4e", 0.2672, 0.516, 0.0952], ["C", "4e", 0.0169, 0.1543, 0.9901], ["C", "4e", 0.027, 0.7496, 0.9841], ["C", "4e", 0.1709, 0.133, 0.9105], ["C", "4e", 0.2217, 0.1966, 0.381], ["C", "4e", 0.2729, 0.2084, 0.8557], ["O", "4e", 0.0344, 0.0838, 0.4887], ["Cl", "4e", 0.3602, 0.6131, 0.2768], ["Cl", "4e", 0.4124, 0.578, 0.8604]]}}, "measured": ["Measured at an unlisted temperature: a = 5.793 Å, b = 13.509 Å, c = 9.980 Å and β = 105.05° (Acta Crystallographica E, 2003; COD 2202825). The relaxed volume is 4.2% smaller. In the measured cell, the relaxed fractional coordinates put every atom but H within 0.14 Å of its measured place, and every H within 0.28 Å. A measured place of H is often rough, above all where it was found with X-rays, which hardly see H and put it too near the atom that it is bonded to."], "notes_on_the_results": {"notes": ["DFT reaches this structure both by itself and after a learned potential has taken the relaxation's first steps. No distortion of lower symmetry was looked for, except any that an order of spins or orbitals brings, so the crystal may be unstable against one.", "Through its 2 O and 3 Cl, Cu shares edges with 2 Cu. That count leaves out N and C.", "The strongest bonds, judged by their lengths, form chains, and the shortest contact between those is H–H at 2.41 Å. Between atoms other than H it is C–C at 3.27 Å."]}, "run_times": {"relaxation_and_ground_state": ["The learned potential PET-MAD, first guess at the structure, which DFT may not use (60 atoms): 46 s on 4 vCPUs (AMD EPYC).", "r²SCAN+rVV10 single point, 30 runs: from 14 s (60 atoms, 36 k-points, light settings) to 79 s (120 atoms, 20 k-points, spin-polarised, light settings) on 16 vCPUs (AMD EPYC), summing to 20 min.", "r²SCAN+rVV10 relaxation, 7 runs (spin-polarised): from 31 s (60 atoms, 36 k-points, 2 steps) to 2.5 min (120 atoms, 8 k-points, 12 steps) on 16 vCPUs (AMD EPYC), summing to 9.8 min.", "r²SCAN+rVV10 single point with band energies, 3 runs (120 atoms, 32 k-points, spin-polarised): from 2.0 min (bands at 20 k-points) to 2.5 min (bands at 30 k-points) on 16 vCPUs (AMD EPYC), summing to 7.0 min.", "Together these used 9.9 vCPU-hours."]}}